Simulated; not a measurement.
{"formula": "YAg8", "space_group": "I4/mmm", "property": "electric field gradients and quadrupole couplings", "method": {"name": "r²SCAN", "program": "dft", "known_error": "In our tests on 74 crystals, 83 quadrupole couplings of various elements lay typically 10% from the measured ones, and within 25% four times in five, though small ones can be far off."}, "notes": ["The gradients are for atoms at rest. Vzz is the tensor's principal value of largest size. A site's number counts its element's sites in the structure's order."], "caution": "Some of these results are doubtful; see the notes after them.", "structure": {"cell": {"a": 8.81, "c": 4.31}, "sites": [["Y", "2a", 0, 0, 0], ["Ag", "8h", 0.3277, 0.3277, 0], ["Ag", "8i", 0.3388, 0, 0]], "relaxed_in": "r²SCAN", "starting_structure": "a calculated one from the Alexandria database"}, "values": {"sites": {"Y": {"Vzz_1e21_V_per_m2": -5.83, "asymmetry": 0.0}, "Ag1": {"Vzz_1e21_V_per_m2": 3.05, "asymmetry": 0.28, "Vzz_axis": "along c"}, "Ag2": {"Vzz_1e21_V_per_m2": 6.53, "asymmetry": 0.13, "Vzz_axis": "at right angles to c (along its bonds to Ag and Y)"}}}, "ground_state": {"method": "r²SCAN", "program": "dft", "energy_above_hull_meV_per_atom": 77, "magnetic_order": "none"}, "notes_on_the_results": {"notes": ["By Löwdin's projections, Ag1's d orbitals hold 9.83 electrons, and dxy + dx²−y² − (dxz + dyz)/2 − dz² is +0.01, with z along the axis of Vzz; Ag2's d orbitals hold 9.86 electrons, and dxy + dx²−y² − (dxz + dyz)/2 − dz² is +0.03, with z along the axis of Vzz. These counts move charge from anions to cations, so they compare only between sites with like neighbours, and to about 0.03 electron. A positive imbalance makes Vzz more positive, but uneven p orbitals, which aren't counted, often outweigh it.", "At Y, a coarser mesh of k-points may change the gradient by up to a quarter, or by 0.04 × 10²¹ V/m² where it is small."]}, "run_times": {"this_property": ["r²SCAN single point with electric field gradients (9 atoms, 2,560 k-points): 18 s on 16 vCPUs (Intel Xeon).", "r²SCAN single point with electric field gradients (9 atoms, 1,215 k-points): 41 s on 4 vCPUs (Intel Xeon).", "r²SCAN single point (9 atoms, 648 k-points): 38 s on 4 vCPUs (Intel Xeon).", "Together these used 10 vCPU-minutes."]}}